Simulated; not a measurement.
{"title": "A matched pair for the selective deposition of Mo: MoCl₅, with no inhibitor, on Mo(110) and on Ta₂O₅", "precursor": "MoCl₅ [molybdenum pentachloride]", "co-reactant": "H₂ [hydrogen]", "series": ["Selective deposition: each precursor, with no inhibitor, on two surfaces. The first is bare Mo(110), and the second is amorphous Ta₂O₅ with 4.7 OH per nm²", "Selective deposition: MoCl₅ [molybdenum pentachloride], with no inhibitor, on two surfaces. The first is bare Mo(110), and the second is each member in turn"], "method": "Plane-wave PAW DFT, on periodic slabs. Learned potentials quenched any glass and proposed the poses and paths, and r²SCAN+rVV10 refined the lowest, so it gives the structures, bond lengths and charges. The other functionals' energies are single points on those structures, with hybrids only where the slab has a gap. A lower pose or path may exist, and only a few sorts of first reaction were searched.", "known_errors": "Such calculations failed our test of whether they predict a measured selectivity. A kinetic rule, which we fixed beforehand, turned their energies into a call of growth on one surface, on the other, or with no selectivity. It was right for 22 of 50 published cases (44%), where always saying “no selectivity” is right for 25. Of the 25 selective cases it got 6 and had 3 backwards, and it called 9 of the other 25 selective. Where all the functionals agreed it was right for 19 of 38. On 24 further cases it got 11, as does that same guess. This tests the slabs, the energies and that rule together, and says nothing of any one energy's accuracy. The simpler comparisons of rates that are given here weren't tested themselves, and neither they nor the methods' agreement should be read as a forecast of whether or where a film grows. Each surface is one small, ideal patch, which is taken to stay as it is. A rate is that of the most reactive site that was found, however scarce, so a face with few such sites can seem as reactive as one with many. Steps, grain boundaries, dirt, later reactions, the precursor's decomposition in the gas and the growth of nuclei are left out, so a ratio of first steps' rates isn't a film's selectivity. This method's transition states missed our check against measurements: r²SCAN+rVV10 put 18 of 19, mostly of small molecules on silicon and metals, lower against the gas than experiments do, and was off by 0.38 eV on average (76% of their mean size, or 3.7 decades in a rate at 250 °C), and rev-vdW-DF2 by 0.30 eV (59%). A second check judged r²SCAN+rVV10's mean errors by pass marks that we fixed beforehand. Its measurements are mostly of small molecules, and its desorptions mostly of weakly bound ones, near 200 K. The 55 free-energy barriers to desorption from metals were 22% off, mostly too high, which passes, but is no better than guessing one value for all (rev-vdW-DF2 was 30% off, mostly too low, and misses). Without Au and Ag r²SCAN+rVV10's error is 32%, which would miss. The 31 on bare oxides and graphite were 18% off, which passes (rev-vdW-DF2 was 29% off, and misses). The 20 prefactors of desorption were 1.5 decades off, mostly too high, which only just passes, but is no better than guessing one value for all. The 16 free-energy barriers to a first reaction on metals were 26% off, mostly too low, which misses (rev-vdW-DF2 was 26% off, mostly too low, and misses). The 14 free-energy barriers to a layer's decomposition on metals were 51% off, mostly too high, which misses, and is no better than guessing one value for all (rev-vdW-DF2 was 50% off, and misses). The worst was four times too high, in a perfect layer that left its fragments no free site, and 3 more layers gave no value. The 10 chances that a precursor reacts at a collision were 4.2 decades off, too high in 8, which misses, and is no better than guessing one value for all (rev-vdW-DF2 was 4.0 decades off, too high in 8, and misses). About half of those references are our estimates from the dose that saturates a face, whereas the calculation is for its best site. The 12 chances that H₂ or CH₄ reacts at a collision with a metal were 1.6 decades off, too high in 12, which passes (rev-vdW-DF2 was 1.0 decades off, too high in 10, and passes). The 43 full layers' densities were 27% off, which misses. On metals the outcome was right for 42 of 43 molecules that react on heating, and 18 of 27 that leave whole, which misses. Another 5 of its slowest cases hadn't ended. No rate was checked for a precursor of Mo, Ru or Hf, on a native oxide, or for any precursor on a layer. The Ta₂O₅ slab isn't in its lowest form. The values here count from the slab as it was prepared, unless they say otherwise.", "definitions": "Energies are electronic ones, in eV, with no zero-point term. A binding energy, a top and a reaction energy count from the surface and the molecule apart, and are negative where they lie lower. A reaction's top is its highest saddle, or what stands in for one, and its products may lie higher still. Its barrier is that top above the whole molecule's bound state, as it's given. No barrier was searched between that state and the gas or a path's start, so the desorption barrier is taken as the binding's size. A reaction's values are those of the site where its path was followed, and its product may lie lower at another. A table of the fastest reaction's rates takes each method's own fastest at each temperature. A star marks what is bound to the surface, and ·H a molecule or ligand that has taken up a hydrogen.", "rates": {"about": "Rates are by transition-state theory, from each named method's energies on r²SCAN+rVV10's structures, with a value for each temperature. The spread is the range of the methods' logarithms. rev-vdW-DF2 and optB88-vdW are close kin, so their agreement shows little. Gases are ideal, with their translation, rigid rotation, symmetry number and spin. Calculated vibrations are r²SCAN+rVV10's harmonic ones, of the whole molecule and of the surface's light atoms that it engages. A small imaginary one counts as real, and any under 50 cm⁻¹ is raised to that. Estimated vibrations come from a rule of ours, which turns a gas's rigid motions into soft vibrations and is fitted to calculated ones, so their prefactors are only typical ones. On 919 calculated states, most of them outside that fit, it misses the free energy's thermal part by 12% on average (about 13-fold in a rate at 280 °C), and by far more with bulky ligands, so it's shifted to match a like calculated state where there is one. Where H₂ meets a precursor's fragment, the estimate for a top or an added product is instead the median of the like calculated ones, which misses those by 7% on average. Every site is taken to cover 0.2 nm², to match the calculated one, to ignore its neighbours and to trap each molecule that strikes it while it's empty. Desorption follows from that by detailed balance. “At once” marks a constant over kT/h, about 10¹³ s⁻¹, where this theory fails and no spread is given. A reaction's rate is how fast an unreacted site is converted for good, if that were its only reaction. A product can fall back until its by-product leaves, or until a further step uses it up, which is assumed to take a second. Only the time that a site spends unreacted is counted, so a rate can exceed that step's. A reaction with no barrier, whose product lies below the bound molecule, is taken straight from the gas, with no wait as that molecule, so its rate is an upper limit. An H atom that splits off an arriving molecule on a metal is assumed not to return. The rate includes the wait for a molecule, so it can't exceed the collisions, and methods that all reach that limit may still differ on the barrier. Tunnelling, other conformers and a weakly bound molecule's free gliding are left out, so the spread isn't the whole error. These are single steps on an ideal face, and not rates of growth.", "celsius": [250, 400, 550], "pressures_Pa": {"precursor": 10, "co-reactant": 100}}, "surfaces": {"Mo(110)": {"is": "bare Mo(110)", "work_function_eV": {"r²SCAN+rVV10": 4.74}}, "Ta₂O₅": {"is": "amorphous Ta₂O₅ with 4.7 OH per nm²", "note": "This is one patch of 1.3 nm² of one glass, whose sites differ from each other and from other patches'.", "slab's_band_edges_from_the_vacuum_eV": {"r²SCAN+rVV10": {"highest_filled": -6.63, "lowest_empty": -2.87}, "HSE06-D3(BJ)": {"highest_filled": -7.41, "lowest_empty": -2.54}}}}, "precursor_on_the_clean_surfaces": {"Mo(110)": {"doubts": ["Some of these results are doubtful; see the notes after them."], "whole_molecule": {"held_by": "4 bonds between its Mo and the face's Mo and 8 bonds between its Cl and the face's Mo", "shortest_distances_Å": {"its Mo to the face's Mo": 2.58, "its Cl to the face's Mo": 2.41}, "its_most_stretched_bond": "Mo–Cl, by 16%", "bader_charge_of_the_bound_molecule_e": -1.8, "binding_energy_eV": {"r²SCAN+rVV10": -6.78, "rev-vdW-DF2": -6.31, "optB88-vdW": -6.23, "spread": "0.55 eV (8%)"}, "vibrations": "calculated"}, "fastest_reaction_by_r²SCAN+rVV10_at_400_C": {"equation": "MoCl₅ → MoCl₄* + Cl*", "doubts": ["Some of these results are doubtful; see the notes after them."], "sort": "scission of its Mo–Cl bond", "bader_charge_of_the_gas's_atoms_at_its_end_e": -2.19, "reaction_energy_eV": {"r²SCAN+rVV10": -7.56, "rev-vdW-DF2": -6.98, "optB88-vdW": -6.85, "spread": "0.71 eV (9%)"}, "vibrations": "calculated", "notes_on_the_results": {"doubts": ["No barrier was found on the path to its product, so its rate is an upper limit."]}}, "log10_rate_of_the_fastest_reaction_per_site_per_second": {"r²SCAN+rVV10": [4.1, 4.1, 4.0], "rev-vdW-DF2": [4.1, 4.1, 4.0], "optB88-vdW": [4.1, 4.1, 4.0], "spread": [0.0, 0.0, 0.0]}, "notes_on_the_results": {"doubts": ["The search for poses also met a reacted state (MoCl₅ → MoCl₃* + Cl* + Cl*) at about -7.7 eV in r²SCAN+rVV10, below the bound molecule and every product on the surface that is given. No path to it is given, so the molecule may be held more firmly than these values and rates suggest."]}}}, "co_reactant_on_the_clean_surface": {"Mo(110)": {"whole_molecule": {"held_by": "2 bonds between its H and the face's Mo", "shortest_distances_Å": {"its H to the face's Mo": 1.88}, "its_most_stretched_bond": "H–H, by 17%", "bader_charge_of_the_bound_molecule_e": -0.17, "binding_energy_eV": {"r²SCAN+rVV10": -0.5, "rev-vdW-DF2": -0.4, "optB88-vdW": -0.35, "spread": "0.15 eV (30%)"}, "vibrations": "calculated", "desorption": {"log10_prefactor_per_second_at_400_C": 14.4, "log10_rate_constant_per_second": {"r²SCAN+rVV10": [10.2, 11.2, 11.7], "rev-vdW-DF2": [11.1, 11.9, 12.3], "optB88-vdW": [11.6, 12.3, 12.6], "spread": [1.4, 1.1, 0.9]}}}, "fastest_reaction_by_r²SCAN+rVV10_at_400_C": {"equation": "H₂ → H* + H*", "doubts": ["Some of these results are doubtful; see the notes after them."], "sort": "scission of its H–H bond", "lengths_at_its_top_Å": {"H–H, parting": 1.06}, "bader_charge_of_the_gas's_atoms_at_its_end_e": -0.98, "barrier_eV": {"r²SCAN+rVV10": 0.05, "rev-vdW-DF2": 0.07, "optB88-vdW": 0.08, "spread": "0.03 eV"}, "top_eV": {"r²SCAN+rVV10": -0.45, "rev-vdW-DF2": -0.34, "optB88-vdW": -0.27, "spread": "0.18 eV (40%)"}, "reaction_energy_eV": {"r²SCAN+rVV10": -1.62, "rev-vdW-DF2": -1.41, "optB88-vdW": -1.33, "spread": "0.29 eV (18%)"}, "vibrations": "calculated", "log10_prefactor_per_second_at_400_C": 13.0, "notes_on_the_results": {"doubts": ["By r²SCAN+rVV10 at 400 °C its H could return within a second, so its rate holds only if that H is carried off."]}}, "log10_rate_of_the_fastest_reaction_per_site_per_second": {"r²SCAN+rVV10": [6.2, 6.2, 6.1], "rev-vdW-DF2": [6.2, 6.1, 6.0], "optB88-vdW": [6.2, 6.0, 5.9], "spread": [0.0, 0.2, 0.2]}}}, "co_reactant_on_what_the_precursor_leaves_at_250_C": {"Ta₂O₅": {"the_fragment": "It's the product of MoCl₅ → MoCl₄* + Cl*, with one of the face's O pulled off it and onto the Mo in the product's settled form. The fragment is taken as given. By r²SCAN+rVV10 at 250 °C and 10 Pa it forms at 10^4.1 s⁻¹ for each site. That first reaction has doubts of its own. An atom that is called the face's may be the fragment's.", "cell": "1.27 nm², 108 atoms before the gas, 1×1 k-points and 540 eV", "whole_molecule": {"held_by": "no bond or hydrogen bond, going by distances", "shortest_distances_Å": {"its H to the face's O": 2.77}, "bader_charge_of_the_bound_molecule_e": 0.0, "binding_energy_eV": {"r²SCAN+rVV10": -0.1, "rev-vdW-DF2": -0.08, "optB88-vdW": -0.13, "HSE06-D3(BJ)": -0.14, "ωB97M-V": -0.11, "spread": "0.06 eV (60%)"}, "vibrations": "calculated", "desorption": {"log10_prefactor_per_second_at_400_C": 12.4, "log10_rate_constant_per_second": {"r²SCAN+rVV10": [12.6, 12.6, 12.5], "rev-vdW-DF2": [12.8, 12.7, 12.7], "optB88-vdW": [12.3, 12.3, 12.3], "HSE06-D3(BJ)": [12.2, 12.3, 12.3], "ωB97M-V": [12.4, 12.5, 12.4], "spread": [0.6, 0.4, 0.4]}}}, "fastest_reaction_by_r²SCAN+rVV10_at_400_C": {"equation": "MoOCl₄* + H₂ → MoHOCl₃* + HCl", "sort": "transfer of its hydrogen to the fragment's Cl", "lengths_at_its_top_Å": {"H–H, parting": 0.97, "H–Cl, forming": 1.58, "Mo–H, forming": 1.84}, "desorption_barrier_of_the_by_product_eV": {"r²SCAN+rVV10": 0.42, "rev-vdW-DF2": 0.42, "optB88-vdW": 0.44, "HSE06-D3(BJ)": 0.43, "ωB97M-V": 0.27, "spread": "0.17 eV (40%)"}, "vibrations": "calculated", "log10_prefactor_per_second_at_400_C": 9.9}, "log10_rate_of_the_fastest_reaction_per_site_per_second": {"r²SCAN+rVV10": [-6.9, -4.6, -3.1], "rev-vdW-DF2": [-7.6, -5.1, -3.6], "optB88-vdW": [-7.7, -5.2, -3.6], "HSE06-D3(BJ)": [-7.4, -5.0, -3.5], "ωB97M-V": [-8.2, -5.6, -3.9], "spread": [1.3, 1.0, 0.8]}, "other_reactions": [{"equation": "MoOCl₄* + H₂ → MoHCl₄(OH)*", "doubts": ["Some of these results are doubtful; see the notes after them."], "r²SCAN+rVV10": {"reaction_energy_eV": 0.81}, "notes_on_the_results": {"doubts": ["At 400 °C its product mostly falls back.", "A stretch of its way has no located saddle, and a higher one may lie there."]}}]}}, "comparison": {"about": "These are calculated steps on ideal slabs, and no forecast of whether or where a film grows, even where the methods agree. A rule that we built on such steps called 22 of 50 published cases of selective deposition rightly (44%), where always saying “no selectivity” gets 25. What follows comes from the same states as the rates above. The precursor's uptake is how often an empty site gains it for at least a second. Where the bound molecule stays that long, every collision is assumed to count, less any that a calculated saddle before that state turns back. Otherwise it's the collisions times the chance of its likeliest reaction that leaves its central atom there. It has a range where a product can fall back or carry that atom off, or where the whole molecule, if it ignored its neighbours, would fill most sites but leaves within a second, as the further step that uses that state up takes a second or no time. Where r²SCAN+rVV10 has a by-product leave within that second, its calculated exit is the further step, and gives no range.", "log10_of_the_precursor's_uptake_on_Mo(110)_over_that_on_Ta₂O₅": {"r²SCAN+rVV10": [0.0, 0.0, 0.0], "rev-vdW-DF2": [0.0, 0.0, 0.0], "optB88-vdW": [0.0, 0.0, 0.0], "spread": [0.0, 0.0, 0.0]}, "at_400_C": "By r²SCAN+rVV10, on Mo(110) the precursor binds by 6.8 eV and stays, and is assumed to be taken up at every collision, which is an upper limit, as any barrier on its way in is left out. On Ta₂O₅ the precursor binds by 2.5 eV and stays, and is assumed to be taken up at every collision, which is an upper limit, as any barrier on its way in is left out. Its calculated uptake is within tenfold on the two by all 3 methods. It's over 1 s⁻¹ on both by all 3 methods."}, "run_times": {"about": "Measured hours of all the calculations that this pair draws on, most of which other records share. A card is a GPU.", "programs": ["dft", "dft", "PET-MAD-S 1.6.0", "simple-dftd3 1.7"], "r²SCAN+rVV10": {"core_hours": 509.66, "card_hours": 0.12}, "rev-vdW-DF2": {"core_hours": 23.36}, "optB88-vdW": {"core_hours": 22.56}, "HSE06-D3(BJ)": {"core_hours": 13.28, "card_hours": 0.09}, "ωB97M-V": {"core_hours": 45.78, "card_hours": 0.06}, "searches, and other runs": {"core_hours": 110.93, "card_hours": 0.12}}}